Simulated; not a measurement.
{"formula": "YTa3O9", "space_group": "P2_1/m", "property": "elastic stiffness", "method": {"name": "r²SCAN, from the stresses under strains of about 1% with the atoms relaxed, at 0 K", "program": "dft", "known_error": "In our tests of r²SCAN on semiconductors and insulators without moments, the bulk modulus was typically 6% from the measured one (167 crystals), and the shear modulus 4%, mostly too high (57)."}, "notes": ["The constants are the independent ones, in Voigt's notation, with x along a and y in the plane of a and b.", "The first three moduli are a polycrystal's, as Hill's means of Reuss's and Voigt's bounds, and they give the sound speeds and the Debye temperature. The hydrostatic bulk modulus is a single crystal's, in the limit of zero pressure. The minimum conductivity is Cahill's estimate of what vibrations alone would carry in the same solid fully disordered, at high temperature, and isn't the crystal's.", "An elastically stable crystal can still have unstable vibrations.", "The values leave out spin–orbit coupling.", "The remaining notes are on the crystal's structure and ground state.", "In a wide-gap oxide of Ti, V, Nb, Ta, Mo or W, the gap in r²SCAN is typically 0 to 15% below the measured edge of absorption, by our tests."], "caution": "The crystal's structure or ground state is in some doubt; see the notes after the results.", "values": {"bulk_modulus_GPa": 149, "shear_modulus_GPa": 93.0, "young_modulus_GPa": 231, "poisson_ratio": 0.24, "elastically_stable": true, "elastic_constants_GPa": {"C11": 261, "C12": 52.1, "C13": 121, "C22": 402, "C23": 32.6, "C33": 270, "C44": 60.8, "C55": 123, "C66": 73.8, "C15": -0.5, "C25": 14.0, "C35": -4.6, "C46": -4.6}, "density_g_per_cm3": 8.01, "hydrostatic_bulk_modulus_GPa": 149, "bulk_modulus_bounds_GPa": [149, 149], "shear_modulus_bounds_GPa": [85.9, 100], "universal_anisotropy_index": 0.83, "bulk_over_shear_modulus": 1.6, "young_moduli_along_x_y_z_GPa": [203, 390, 213], "linear_compressibilities_along_x_y_z_per_TPa": [2.31, 2.0, 2.42], "longitudinal_sound_speed_km_per_s": 5.84, "transverse_sound_speed_km_per_s": 3.41, "mean_sound_speed_km_per_s": 3.78, "debye_temperature_K": 487, "minimum_lattice_thermal_conductivity_W_per_m_K": 1.3}, "structure": {"cell": {"a": 5.261, "b": 7.449, "c": 8.221, "beta": 92.45}, "sites": [["Y", "2e", 0.034, 0.25, 0.4351], ["Ta", "2a", 0, 0, 0], ["Ta", "4f", 0.4724, 0.0076, 0.6978], ["O", "2e", 0.0994, 0.25, 0.979], ["O", "2e", 0.3357, 0.25, 0.6546], ["O", "2e", 0.4232, 0.25, 0.3126], ["O", "4f", 0.148, 0.5641, 0.7844], ["O", "4f", 0.2589, 0.5428, 0.467], ["O", "4f", 0.3254, 0.556, 0.1196]], "relaxed_in": "r²SCAN", "starting_structure": "a calculated one from the Materials Project"}, "ground_state": {"method": "r²SCAN", "program": "dft", "energy_above_hull_meV_per_atom": 1, "magnetic_order": "none"}, "notes_on_the_results": {"notes": ["The remaining notes are on the crystal's structure and ground state.", "Learned potentials relaxed some other structures of this formula and put them higher, and DFT didn't calculate them, so one may still be lower."]}, "run_times": {"this_property": ["r²SCAN relaxation in a fixed cell for the elastic constants, 4 runs (26 atoms, 60 k-points): from 17 s to 28 s (both of those: 5 steps) on 16 vCPUs (AMD EPYC), summing to 89 s.", "r²SCAN relaxation in a fixed cell for the elastic constants, 4 runs (26 atoms, 60 k-points): from 35 s (2 steps) to 2.0 min (5 steps) on 4 vCPUs, summing to 4.7 min.", "r²SCAN relaxation in a fixed cell for the elastic constants (26 atoms, 60 k-points, 5 steps): 4 s on one H100 GPU.", "Together these used 43 vCPU-minutes and 4 s of an H100."]}}